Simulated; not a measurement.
{"material": "amorphous C₆₄H₂₆B₁₀ at 2.076 g/cm³", "nominal_atomic_percent": {"B": 10.0, "C": 64.0, "H": 26.0}, "how_its_cells_were_made": "Learned potentials (NEPs) cooled 6 melts of about 122 atoms (starting temperature 4000 K) at 8.8 to 140 K/ps, at the stated density. Of several coolings of each, the amorphous one of lowest energy was annealed by the learned potential PET-MAD. The amorphous ones were 6 from NEP89. VASP, in r²SCAN+rVV10 without spin, then relaxed each glass's atoms at 0 K. Springs hindered gas molecules from forming while it was hot. The density is an input. So fast a quench leaves far more dangling bonds than a real film has, and the composition may really crystallise or unmix.", "cell": "Number 6 of 6. One cell's values scatter about the glass's.", "atoms_in_the_cell": {"B": 12, "C": 78, "H": 32}, "structure": {"method": "A learned potential's quench, last relaxed in r²SCAN+rVV10 by our DFT code.", "cubic_cell_side_angstrom": 9.579, "positions_angstrom": {"B": [[5.55, 6.35, 0.7], [5.51, 7.03, 6.78], [3.43, 2.16, 9.27], [8.21, 0.67, 3.9], [0.0, 3.57, 7.47], [9.57, 9.14, 8.27], [5.1, 8.06, 5.15], [2.5, 0.72, 8.97], [3.44, 0.58, 3.14], [4.93, 4.35, 4.08], [2.2, 3.91, 5.38], [6.82, 2.81, 4.56]], "C": [[0.86, 4.08, 2.58], [5.55, 6.49, 5.24], [8.11, 2.71, 5.39], [6.66, 7.07, 1.51], [5.11, 4.81, 0.73], [6.83, 6.41, 4.61], [6.79, 3.88, 2.26], [6.53, 4.11, 3.75], [8.66, 7.43, 0.15], [2.38, 7.81, 8.35], [0.65, 9.22, 2.59], [5.59, 3.71, 1.49], [4.61, 2.7, 6.3], [8.5, 7.79, 3.58], [2.16, 5.98, 3.77], [7.38, 4.55, 6.77], [5.84, 1.56, 4.46], [3.63, 6.98, 8.64], [4.53, 5.7, 4.6], [2.02, 0.41, 0.82], [8.28, 3.74, 0.29], [1.83, 2.27, 8.83], [1.49, 3.88, 6.82], [4.67, 1.78, 3.42], [4.1, 6.6, 7.26], [7.36, 0.25, 6.97], [1.47, 2.47, 7.39], [8.97, 7.85, 6.8], [5.47, 1.67, 5.98], [8.12, 8.84, 7.78], [1.58, 7.45, 9.55], [3.96, 3.0, 3.91], [6.19, 0.93, 7.05], [7.92, 9.36, 1.56], [8.92, 1.77, 4.76], [8.08, 3.92, 1.72], [2.88, 0.93, 1.77], [5.0, 2.27, 1.81], [2.89, 8.78, 3.7], [2.78, 3.15, 1.83], [3.05, 5.69, 9.21], [1.94, 4.47, 3.68], [1.03, 3.02, 0.15], [3.94, 4.63, 9.48], [1.07, 1.42, 6.61], [1.47, 3.37, 1.48], [6.71, 0.41, 4.17], [1.2, 6.94, 3.4], [7.51, 8.09, 0.78], [7.52, 7.85, 8.77], [1.04, 0.03, 7.15], [1.63, 8.28, 3.22], [4.62, 7.47, 0.06], [6.76, 6.8, 7.86], [6.36, 8.71, 4.44], [4.65, 3.51, 7.51], [9.13, 4.38, 2.64], [0.66, 9.4, 1.06], [3.36, 6.48, 4.3], [7.4, 5.3, 4.05], [8.34, 3.59, 6.53], [1.58, 5.93, 9.41], [0.53, 8.58, 6.13], [4.02, 3.39, 8.66], [9.34, 6.68, 3.46], [3.76, 3.36, 5.29], [2.41, 9.25, 7.81], [3.06, 3.67, 3.09], [8.68, 5.41, 3.54], [7.31, 7.65, 4.24], [7.46, 5.61, 7.74], [0.33, 8.28, 0.01], [9.41, 3.52, 9.1], [3.67, 7.88, 4.43], [8.97, 0.7, 0.94], [8.77, 9.1, 2.97], [0.8, 1.64, 5.16], [3.63, 2.12, 1.23]], "H": [[3.83, 1.02, 8.86], [5.16, 8.43, 6.41], [5.21, 8.33, 9.29], [4.07, 7.85, 0.94], [0.17, 9.06, 5.23], [2.12, 4.48, 7.49], [2.16, 7.66, 0.88], [7.02, 0.34, 1.81], [1.29, 2.59, 4.82], [7.92, 0.43, 6.08], [1.32, 0.87, 4.61], [8.3, 5.52, 8.4], [1.31, 7.89, 5.81], [7.34, 3.77, 9.32], [9.04, 1.6, 1.56], [0.97, 0.64, 2.88], [3.21, 9.36, 7.06], [5.11, 4.47, 7.3], [1.9, 7.24, 7.55], [9.35, 7.03, 7.4], [5.7, 1.55, 1.38], [5.62, 0.88, 7.98], [3.94, 5.55, 7.08], [8.29, 7.4, 6.09], [6.02, 7.59, 2.25], [0.91, 5.63, 8.6], [7.3, 6.41, 2.07], [8.74, 1.03, 9.5], [1.24, 5.43, 0.74], [8.81, 6.39, 0.4], [3.4, 7.05, 6.56], [6.52, 4.56, 6.12]]}}, "density": {"method": "It's an input.", "g_per_cm3": 2.08}, "pressure": {"method": "The static pressure at that density, in r²SCAN+rVV10 by our DFT code.", "known_error": "It was within 1.5 GPa of VASP's in 19 films. It depends on the quench, and isn't a prediction of a deposited film's stress.", "gpa": 3.8}, "thermal_conductivity": {"method": "Calculated by the harmonic theory of Allen and Feldman, in r²SCAN+rVV10 without spin, by our plane-wave PAW DFT code. That relaxed the cell's atoms again at its volume, to 0.003 eV/Å, and found its force constants by perturbation theory, at 500 eV and the k-point (¼, ¼, ¼). They were interpolated to 4×4×4 wavevectors. The long-ranged forces of the Born charges are left out in this cell, where the filled and empty levels at that k-point, which may be a defect's, lie within 0.5 eV, and the levels there are smeared by 0.05 eV. A mode's diffusivity sums its couplings to the others by the heat flux, and we gave that sum's delta function a Gaussian's standard deviation of 2.6 meV, which is four spacings of the lower half of the modes. The modes have Bose–Einstein statistics, and the structure is frozen at every temperature. Anharmonicity, the long free paths of sound waves, any electrons' heat and a film's interfaces are left out.", "known_error": "It failed its check, and can read far too low. For 17 films of silicon nitride, silicon and carbon at room temperature, it gave a median 0.7 of the measured value, and 0.4 to 1.0 for eight in ten. It told them apart no better than one constant does. Hydrogenated silicon came out at a third of the measured value, and a bulk diamond-like carbon at under a tenth. Three carbon films read 0.8 to 1.5 at room temperature, and 0.4 to 0.9 at 100 K.", "cautions": ["Some of these results are doubtful; see the notes after them."], "at_300_k_w_per_m_k": 1.45, "along_x_y_and_z_at_300_k_w_per_m_k": [1.78, 1.41, 1.17], "by_temperature_w_per_m_k": {"100 K": 0.404, "150 K": 0.707, "200 K": 0.993, "250 K": 1.24, "300 K": 1.45, "400 K": 1.76, "500 K": 1.96, "600 K": 2.1}, "notes_on_the_results": {"cautions": ["In this cell, halving or doubling the Gaussian changes the value at 100 K by 19%."]}}, "run_times": ["r²SCAN+rVV10 relaxation, perturbation theory and Allen–Feldman sums in our DFT code (122 atoms): 432 s on 16 vCPUs (AMD EPYC)."]}